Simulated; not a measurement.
{"what": "Modifying a surface, as before an etch: added HF, on hydroxylated bixbyite In₂O₃(111), with 3.4 bridging OH per nm²", "coverage": "4 HF molecules in the cell, which is 2.3 per nm², or 4 for each (1×1) cell of the unreconstructed face", "series": "The coverage changes, through 1, 2, 4, 6 and 8 in the cell.", "method": "Plane-wave PAW DFT in our DFT code, with a smooth cutoff centred on 570 eV, a Γ-centred 2×2 mesh, a dipole correction, and Gaussian smearing of 0.02 eV, extrapolated to zero. Slabs and gases were relaxed in r²SCAN+rVV10. RPBE, rev-vdW-DF2 and HSE06 are single points on the r²SCAN+rVV10 structures and lattice, and of those only rev-vdW-DF2 has dispersion. The cell keeps the untreated lattice, so a modified layer can be strained. Energies have no zero-point, thermal or spin–orbit terms, and none is a barrier. Each slab's energy had a search for lower electronic states, spin-polarised ones included (a lighter one in HSE06). Each gas is the lowest of a few shapes, in each functional's own lowest spin, which needn't be the measured ground state.", "starting_surface": "In₄₈H₁₂O₇₈, over 177.7 Å². The slab was cut from the bulk crystal, with 3 trilayers, of which the lowest is held. Water was split on it, at places that were sought with the learned potential PET-MAD and ranked in r²SCAN+rVV10. Its back has the same ending, which is held too.", "search": "Basin hopping with short anneals, on the learned potentials PET-MAD-XS and PET-MAD-S (1.6), which have no spin, tried 6,673 structures, with the added atoms on the surface, in its bonds and beneath it. From the lowest, 200 more were tried on another learned potential. The lowest structures with other added elements were also tried here, first on a learned potential. The surface's own atoms could move, but none was added or lost. A structure didn't count if a molecule had come off (but for a hydride that hydrogen bonds hold), if two like added atoms had bonded, if one lay among the held atoms, or if it stood over 6 Å above the starting top. DFT calculated 20 of them and relaxed 16, with PET-MAD-S choosing the optimiser's steps. The lowest in this cell needn't be the real surface's form, nor one that it can reach.", "known_errors": "This surface's values haven't been checked against measurements. On elemental metals, r²SCAN+rVV10 overbound 14 measured adatoms by a mean 12% of their bonds (0.41 eV), and RPBE erred by 5%. Against nine measured enthalpies of reactions among main-group gases, the bare electronic energies were off by a mean 2% (0.16 eV) in r²SCAN+rVV10, 8% in RPBE, 5% in rev-vdW-DF2 and 2% in HSE06. Against four of tungsten's fluorides, which also lack spin–orbit coupling, r²SCAN+rVV10 overbound by a mean 7% (0.9 eV). Removal energies haven't been checked against measurements, and aren't etch rates. They can jump by several eV between coverages, with how well the hole heals. Of about 1,600 whose remaining atoms another calculation also reached, a fifth were over 10% lower with the rest in its lowest known form. RPBE's removal energies can be far below the others'. In one test each on Si, TiN and HfO₂, relaxing the slabs in RPBE at its own volume raised them by 1, 5 and 19% (up to 0.65 eV), which closed under a fifth of that difference. A second search, twice as hard and from another seed, ended over 0.05 eV a cell above or below the first in 3 of 78 plain overlayers, and in 33 of 76 rebuilt layers. Those 33 differed by a median 3% of the mean reaction energy (0.04 eV), and four by over 10%. On the same structures and one k-point, VASP differed from our DFT code by a mean 0.7% in both 173 reaction energies (0.01 eV) and 100 removal energies (0.03 eV). Lower structures can still have been missed. A rebuilt layer's shift of levels depends on the structure that its search ended in, which all the methods share. In 76 such layers a second search moved it by a mean 22% (0.24 eV) in r²SCAN+rVV10, and by up to 2 eV, with a change of sign. It moved 78 plain overlayers' shifts by a mean 4%, and seven of those by 0.05 to 0.5 eV.", "lowest_structure_in_r²SCAN+rVV10": "Back bonds broken in the cell: 2 (2 of them to the starting surface's bridging OH, NHₓ or F). Added atoms that lie beneath a neighbour, other than H on N, O or a halogen: 0. Still whole: 0 of the 4 HF. Formed, and still on the surface: 2 H₂O (2 bonded to an atom of the surface).", "reaction_energies_eV (negative is downhill)": [{"reaction": "HF(g) → HF(surface, split or whole)", "mean_from_the_starting_surface": {"r²SCAN+rVV10": -1.59, "RPBE": -0.93, "rev-vdW-DF2": -1.32, "HSE06": -1.37}, "methods_on_its_sign": "they agree", "mean_from_2_to_4_in_the_cell": {"r²SCAN+rVV10": -1.55, "RPBE": -0.87, "rev-vdW-DF2": -1.28, "HSE06": -1.31}}], "taking_off_an_atom": {"about": "The energy to take one atom of the surface into the gas, alone or with ligands from within 5 Å. PET-MAD-S ranked up to 12 unlike atoms that have enough within that reach, mostly with only their own and the nearest others, and DFT relaxed what the easiest of those left behind. That had no further search, so each value is an upper bound on its reaction's energy in this cell. A lone atom was taken from a modified site. Bonds and moves are net changes, since a like atom can drop into the hole. Only these products were tried.", "from_this_surface": [{"leaves_as": "InF₃(g)", "its_unpaired_electrons_in_r²SCAN+rVV10": 0, "energy_eV": {"r²SCAN+rVV10": 7.04, "RPBE": 4.28, "rev-vdW-DF2": 5.97, "HSE06": 5.96}, "methods_on_the_sign": "they agree", "bonds_cut": {"In–O": 5, "In–F": 2}, "its_ligands": "It had 1 of its 3 ligands, and took 2 from other atoms.", "atoms_tried": 4, "largest_move_of_the_rest_Å": 2.29}, {"leaves_as": "H₂O(g)", "its_unpaired_electrons_in_r²SCAN+rVV10": 0, "energy_eV": {"r²SCAN+rVV10": 1.38, "RPBE": 0.67, "rev-vdW-DF2": 1.16, "HSE06": 1.14}, "methods_on_the_sign": "they agree", "bonds_cut": {"In–O": 3, "O–H": 1}, "net_bonds_gained_by_the_rest": {"In–F": 2, "In–O": 1}, "its_ligands": "It had 1 of its 2 ligands, and took 1 from other atoms.", "atoms_tried": 12, "largest_move_of_the_rest_Å": 2.67}]}, "the_modified_layer": {"about": "All in r²SCAN+rVV10, as means over each group. For the surface's own atoms, two numbers are the values before and after the modification. Bonds are judged by distance. A back bond joins two of the starting surface's atoms, other than H and terminal groups, and counts as broken once it's 25% longer or another atom has gone into it. ICOHP (more negative for a stronger covalent bond, and not a bond energy) and the bond order ICOBI come from our DFT code's own, still provisional projection, and compare only between bonds of the same elements. Bader's charges are left out where their basins are in doubt. Löwdin's depend on the projection, and show only trends.", "added_atoms": [{"atoms": "4 F, bonded to 1 In", "height_over_those_Å": 1.98, "Bader_charge_e": -0.78, "Löwdin_charge_e": -0.56, "F–In": {"length_Å": 2.049, "ICOHP_eV": -4.5, "ICOBI": 0.44}}, {"atoms": "4 H, bonded to 1 O", "height_over_those_Å": 0.47, "Bader_charge_e": 0.63, "Löwdin_charge_e": 0.42, "H–O": {"length_Å": 0.982, "ICOHP_eV": -9.12, "ICOBI": 0.75}}], "lowest_and_highest_added_atom_over_the_starting_top_Å": [-0.86, -0.23], "mean_distance_to_the_nearest_like_added_atom_Å": {"H": 3.39, "F": 3.41}, "the_surface's_atoms": [{"atoms": "4 In, bonded to 1 F of the added atoms", "rise_Å": 0.02, "Bader_charge_e": [1.93, 1.99], "change_of_Löwdin_charge_e": 0.05, "back_bonds_an_atom": {"before": 5.5, "kept": 5.0, "broken": 0.5}, "kept_back_bonds": {"to": "O", "length_Å": [2.178, 2.208], "ICOHP_eV": [-3.59, -3.31], "ICOBI": [0.443, 0.394]}}, {"atoms": "4 O, bonded to 1 H of the added atoms", "rise_Å": 0.32, "Bader_charge_e": [-1.25, -1.26], "change_of_Löwdin_charge_e": 0.09, "back_bonds_an_atom": {"before": 2.5, "kept": 2.0, "broken": 0.5}, "kept_back_bonds": {"to": "In", "length_Å": [2.167, 2.233], "ICOHP_eV": [-3.93, -3.01], "ICOBI": [0.499, 0.342]}}], "broken_back_bonds_in_the_cell": 2}, "levels_eV": {"about": "The edges are the highest filled and lowest empty levels on the mesh, from the vacuum over the top face. The whole slab's are often states of its untreated back, so the upper half's take only levels with a third or more of their weight above about the starting slab's middle, and can jump by 1 eV or more as a level crosses that share. They are a thin slab's, which may be surface states, and aren't the bulk's ionisation energy or electron affinity.", "edges": {"r²SCAN+rVV10": {"before": {"whole_slab": [-5.77, -4.0], "upper_half": [-5.77, -4.0]}, "after": {"whole_slab": [-6.83, -5.04], "upper_half": [-6.83, -5.04]}}, "HSE06": {"before": {"whole_slab": [-6.43, -3.7], "upper_half": [-6.43, -3.7]}, "after": {"whole_slab": [-7.55, -4.78], "upper_half": [-7.55, -4.78]}}}, "rise_of_the_vacuum_level_over_the_held_atoms'_potential": {"r²SCAN+rVV10": 1.16, "RPBE": 1.12, "rev-vdW-DF2": 1.1, "HSE06": 1.21}}, "other_structures": {"others_that_r²SCAN+rVV10_relaxed_to_within_0.01_to_0.2_eV_a_cell": 4, "some_with_other_sites_or_bonds (which needn't be the next lowest)": [{"r²SCAN+rVV10_energy_above_this_one_eV_a_cell": 0.32, "added_atoms": "4 F bonded to 1 In; 4 H bonded to 1 O. Broken bonds of the surface's own: 0."}]}, "structure": {"about": "Relaxed in r²SCAN+rVV10, in Cartesian Å, and without its 89 deepest atoms.", "cell": [[14.324, 0.0, 0.0], [-7.162, 12.405, 0.0], [0.0, 0.0, 30.0]], "added": ["F 2.08 3.40 12.41", "F 3.23 12.28 12.37", "H 1.69 6.17 12.25", "H 0.92 10.78 12.24", "F 0.08 6.13 12.04", "F 1.64 9.29 12.01", "H 3.79 8.26 11.81", "H -1.87 5.10 11.78"], "others": ["H -4.06 8.08 12.63", "H 2.54 4.91 12.49", "H 1.72 12.07 12.42", "H -0.02 2.03 12.31", "H 5.41 11.38 12.27", "O 2.64 5.87 12.26", "O 0.78 11.76 12.25", "H 3.90 1.59 11.99", "O -4.12 8.12 11.68", "O -0.07 1.92 11.35", "O 5.58 11.40 11.32", "O -5.43 11.40 11.25", "O 3.85 1.75 11.04", "O 6.89 8.35 11.03", "O 7.03 2.19 10.88", "O 5.50 5.32 10.87", "O 10.93 2.36 10.87", "O 8.95 5.09 10.86", "O 3.93 8.18 10.85", "O -2.11 5.04 10.84", "O -1.91 11.57 10.75", "In 8.75 9.39 10.52", "In 8.97 2.97 10.47", "In 1.79 2.86 10.45", "In 5.32 3.28 10.44", "In 7.31 6.37 10.44", "In 10.97 0.22 10.43", "In 7.14 0.04 10.33", "In 10.58 6.44 10.30", "In 3.57 6.10 10.29", "In -7.05 12.35 10.27", "In -3.80 12.14 10.09", "In 5.45 9.54 10.05", "In -1.62 3.00 10.04", "In -0.25 6.16 10.02", "In 2.02 9.17 10.01", "In -1.78 9.65 9.92", "O -1.87 7.57 9.80", "O 1.65 7.04 9.71", "O 0.27 10.28 9.67", "O 3.30 4.06 9.65", "O 9.08 0.75 9.65", "O 0.24 4.05 9.54", "O 3.58 10.65 9.51", "O 8.97 7.56 9.45", "O -3.84 10.04 9.38", "O 1.70 1.08 9.29", "O 12.75 0.91 9.27", "O 7.18 10.50 9.20"]}, "run_times": ["r²SCAN+rVV10 relaxation of the starting surface in our DFT code, with other functionals' single points (138 atoms): 1,488 s on 16 vCPUs (Intel Xeon).", "r²SCAN+rVV10 relaxations of a gas in our DFT code, with other functionals' single points, 3 runs (2 to 4 atoms): 164 to 1,851 s each on 8 vCPUs (AMD EPYC, Intel Xeon).", "relaxations with the treatment undone, on the learned potential PET-MAD-S (1.6): 81 s on 16 vCPUs (AMD EPYC).", "HSE06 single points in our DFT code, from r²SCAN+rVV10's states (138 atoms): 56 s on one H200.", "basin hopping on the learned potentials PET-MAD-XS and PET-MAD-S (1.6), 2 runs (146 atoms): 3,031 to 3,244 s each on 16 vCPUs (AMD EPYC).", "random changes to structures, with no calculation: 8 s on 4 vCPUs (AMD EPYC).", "relaxations with a learned potential, and not DFT, 2 runs (146 atoms): 2 to 37 s each on one shared H100.", "r²SCAN+rVV10 relaxations of a coverage's candidates in our DFT code, with other functionals' single points (146 atoms): 5,445 s on 16 vCPUs (Intel Xeon).", "r²SCAN+rVV10 relaxations of the surfaces that products leave behind, in our DFT code, with other functionals' single points (143 atoms): 2,107 s on 16 vCPUs (AMD EPYC).", "HSE06 single points in our DFT code, from r²SCAN+rVV10's states (146 atoms): 4,133 s on 32 vCPUs (AMD EPYC)."]}